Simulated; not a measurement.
{"formula": "CoNi2B", "space_group": "Cmcm", "property": "magnetocrystalline anisotropy and orbital moments", "method": {"name": "r²SCAN with spin–orbit coupling, in the projected form, by second variation, summed by tetrahedra", "program": "dft", "known_error": "On 20 ferromagnetic metals in our tests, given their measured structures and orders, it had the measured easy direction for 16 and the anisotropy constant within a factor of two for 10, but another order can reverse its sign. r²SCAN has no unique form for spins that can tilt. On 60 random magnets with small cells, in the DFT code but with smearing, older PAW data and coarser k-meshes, the spin–orbit part in its multicollinear form, which we trust less, differed from the projected form's by a median of 21%, and had the other sign for 6. In the projected form, second variation came within 10% of self-consistent runs for 56 of the 58 of those that had both."}, "notes": ["The anisotropy is for 0 K, and includes the dipolar energy. We haven't tested the orbital moments against measurements.", "The remaining notes are on the crystal's structure and ground state.", "r²SCAN puts the magnetic metals Cr, Fe and Co too low in energy beside many of their compounds, so one that has been made can seem unstable, most of all where that element is among its competing phases.", "r²SCAN can give a metal moments that are too large, or that the real one lacks, and can choose the wrong order."], "caution": "Some of these results are doubtful; see the notes after them.", "values": {"anisotropy_constant_MJ_per_m3": 0.04, "anisotropy_energy_meV_per_magnetic_atom": 0.0092, "easy_axis": "a", "hard_axis": "c", "direction_is_clear_of_the_k_point_error": false, "spin_magnetisation_T": 0.65, "orbital_moments_μB": {"spins along a": {"Co": 0.074, "Ni": 0.012}, "spins along b": {"Co": 0.072, "Ni": 0.007}}}, "structure": {"cell": {"a": 2.788, "b": 8.111, "c": 6.545}, "sites": [["Co", "4c", 0, 0.0726, 0.25], ["Ni", "8f", 0, 0.3608, 0.0638], ["B", "4c", 0, 0.7616, 0.25]], "relaxed_in": "r²SCAN", "starting_structure": "a calculated one from the Alexandria database"}, "ground_state": {"method": "r²SCAN", "program": "dft", "energy_above_hull_meV_per_atom": 71, "magnetic_order": "ferromagnetic"}, "notes_on_the_results": {"notes": ["Spin–orbit coupling is added to the collinear state by second variation. In r²SCAN the spin moments within atomic spheres are Co 1.67, Ni 0.27, B −0.03 μB.", "The easiest direction comes out as a. Spins along b cost 0.0092 meV per magnetic atom more, and along c, the hardest, 0.1206. The barrier between the first two is K = 0.040 MJ/m³, to within about 0.047 from the k-points and how they are summed. K is too near its error, so which direction is easier isn't settled.", "In meV per magnetic atom, the energy along b less that along a is made of −0.0006 from spin–orbit coupling in second variation with smearing, +0.0009 from removing the smearing and +0.0089 from the dipolar fields between the atoms (without a sample's shape). Half the change in each element's spin–orbit energy is Co +0.0781, Ni −0.0837, B +0.0000. That splits what two elements cause together equally between them, and would add up to the first part if second order were exact. The shares leave out what removing the smearing adds, so they are at best a rough guide to which element causes the anisotropy.", "Orbital moments are means over a site's atoms, projected on orthogonalised (Löwdin) atomic orbitals, in second variation, and positive where parallel to the atom's spin.", "The anisotropy field 2|K|/M would be 0.153 T and the hardness 0.34, but no field, magnetic hardness or energy product is given as a value, since K's sign isn't settled.", "The elements' parts nearly cancel, so second variation may be far off a self-consistent result.", "The dipolar part is summed over the spin density of the run without spin–orbit coupling. It leaves out each atom's field on itself, taking an atom to be all the points that lie nearest to it. With touching spheres as the atoms, it would be +0.0079 meV per magnetic atom, in place of +0.0089.", "In its projected form, r²SCAN sees the spin density only along the direction that is being tested, so a tilt of the spins away from that direction has no exchange field.", "The finest k-mesh has 5,184 points. The directions' energies are summed on it by tetrahedra, which have no smearing but converge more slowly with the k-mesh. The density, the spin and orbital moments and the elements' shares have a Gaussian smearing of 0.1 eV. The PAW data and the cutoff, of 561 eV, are the defaults of the DFT code."]}, "run_times": {"this_property": ["r²SCAN single point (8 atoms, 648 k-points, spin-polarised): 22 s on 4 vCPUs (Intel Xeon).", "NumPy and SciPy, dipolar sum over the spin density: 3 s on 4 vCPUs (Intel Xeon).", "r²SCAN single point with force-theorem magnetic anisotropy, continued from the converged state (8 atoms, 648 k-points, 5,184-point k-mesh for the non-self-consistent bands, spin-polarised): 3.4 min on 4 vCPUs (Intel Xeon).", "Together these used 15 vCPU-minutes."]}}